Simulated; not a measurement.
{"step": "Al(CH3)3Cl* + TiCl3* → Al(CH3)2Cl* + Ti(CH3)Cl3*", "face": "γ-TiAl(110)", "about": "Part of a network of reactions for the thermal atomic layer deposition of TiAl on itself. The slab was cut from the crystal at rev-vdW-DF2's lattice (a = 2.808, c = 4.064 Å), and is 8.4 Å thick, with its lowest 57% of atoms held and Al outermost. Its indices are those of the usual four-atom cell, whose a is √2 times that one. In rev-vdW-DF2 it had the lowest surface energy, by only 1 to 3%, of 8 endings of 5 low-index faces that aren't polar, each in its smallest cell, at chemical potentials midway between those of the film's equilibria with its two neighbouring solids. In rev-vdW-DF2's tests of this slab with Cl, CO and an adatom, a finer k-mesh than the energies' moved an energy of adsorption by up to 0.02 eV (1.3%), a wider cell (where the site was the same) by 0.02 eV (1.4%), and more held layers by 0.09 eV (6.0%), where the percentages are of those energies' mean size. The film is taken to be this form of the crystal, though it may grow in another, or be amorphous. The clean slab has no moment in rev-vdW-DF2, but r²SCAN+rVV10 has a magnetic state that is 5 meV an atom lower, which isn't used.", "method": "Plane-wave PAW DFT in our DFT code. rev-vdW-DF2 made the structures and vibrations, from starts that learned potentials proposed, and r²SCAN+rVV10, optB88-vdW and RPBE are single points on those structures. optB88-vdW is close kin to rev-vdW-DF2, so their agreement shows little, and RPBE has no dispersion, so it binds large fragments too weakly. A star marks what is adsorbed. Each fragment is alone in its cell on a clean face, where a film that grows is crowded and rough. Energies are electronic, with no zero-point energy unless they say so. The slab is Al48Ti36, with its lowest 48 atoms held, in a cell of 1.37 nm² by 27.5 Å, with a dipole correction. Its k-mesh is 2×2 shifted for structures and 3×3 for energies, which are extrapolated from a Gaussian smearing of 0.2 eV. Each energy had a search for lower electronic states. rev-vdW-DF2's also tested for a magnet, and the other methods have spin only where it found one. Wavenumbers are with the slab held still, so by the reduced mass the stretch of a bond to one of its atoms is too low, by up to about half where that atom is much the lighter. Reactants and products are each at their lowest found, and apart, from runs that aren't among those timed here. For a metal complex that any cycle doses, a whole silane, H2, O2, O3 and N2O, that is only among the forms in which it lands from the gas. Atoms count as bonded within 1.22 times the sum of their covalent radii plus 0.1 Å, and hollows of different stacking aren't told apart.", "search": "The learned potential PET-MAD began 36 scans and 80 guesses with the bonds half made, and refined the lowest, which it also tried at 24 other places. Another learned potential climbed from 32 copies of the lowest tops. DFT tried 4 of the lowest paths, and a lower one may exist. Moves between sites and conformers are taken to be faster than the step. One calculator jumped between all these structures, which is the likely cause of any warning on its trajectory's energy.", "known_errors": ["Against 15 barriers of small molecules on Ru, Rh, Ir and NiAl, derived from measurements (three are those of functionals that match molecular beams, one of them RPBE), the mean absolute error was 0.41 eV (46% of the mean size) in rev-vdW-DF2, 0.50 (55%) in r²SCAN+rVV10, 0.35 (39%) in optB88-vdW and 0.16 (18%) in RPBE. On average rev-vdW-DF2 put the 7 from the gas 0.56 eV (77%) too low, the 5 splittings on the surface 0.29 eV (31%) too low and the 3 recombinations 0.28 eV (22%) too high. In rev-vdW-DF2, 29 differences between them of over 0.2 eV (0.87 on average) were 58% off, and 86% had the right sign. So rev-vdW-DF2 missed our pass mark (0.2 eV and 25%, with differences under 50% off and 85% right in sign). RPBE met it. Trends between faces are barely tested. No measured case had a halogen, a precursor or a large ligand, or was on Mo or a silicide.", "In all 26 whole reactions that were checked against tabulated enthalpies (of metal halides, carbonyls and RuO₄), all four methods put the way from the gaseous precursor to the film too far uphill, by a mean 1.6 to 1.9 eV a molecule (47% to 57% of the mean size). Their spread doesn't show this error, and how it's shared among the steps is unknown.", "A random 162 steps were searched again on PET-MAD alone, about three times as hard and from another seed. In rev-vdW-DF2 its top was over 0.1 eV lower (about 14% of a typical barrier) in 24, and that much higher in 11. Only 10 of the lower ones were converged saddles that lead to the products, and those were at most 0.5 eV lower.", "As a test of the program alone, VASP made r²SCAN+rVV10 single points on the same structures for 1099 steps of smaller fragments without spin. Its barriers differed from our DFT code's by a mean 0.004 eV (0.6% of their mean size), and by at most 0.03."], "outcome": "The top is a saddle that was converged on DFT's forces, with a negative curvature along its mode. DFT relaxations from its two sides gave the structures before and after it. Those could stop at 0.05 eV/Å, so either may be a shelf and no true minimum. It's the highest point of a path of several stages, not all of which DFT followed.", "top_above_the_reactants_eV": {"rev-vdW-DF2": 0.03, "r²SCAN+rVV10": 0.03, "optB88-vdW": 0.01, "RPBE": 0.31, "range": "0.30 eV, of values near zero (0.02 eV without RPBE)"}, "reaction_energy_eV": {"rev-vdW-DF2": -0.93, "r²SCAN+rVV10": -1.1, "optB88-vdW": -0.82, "RPBE": -0.49, "range": "0.61 eV, 73% of their mean size (0.28 eV without RPBE)", "signs": "agree"}, "rates": {"about": "By transition-state theory, at kT/h over the highest in free energy of the top and the two sides, with no tunnelling, diffusion or count of equivalent paths. Where two fragments meet, a constant is per site, and is to be multiplied by both coverages. The adsorbate's atoms vibrate harmonically on a rigid slab, with imaginary modes and those under 50 cm⁻¹ raised to that, which understates the entropy of what is loosely bound.", "°C": [200, 300, 400], "forward": {"rev-vdW-DF2_zero_point_change_to_the_top_eV": -0.03, "rev-vdW-DF2_prefactor_over_the_top_at_300_°C_per_s": "1.4e+12", "log10_rate_constant_per_s": {"rev-vdW-DF2": [12.1, 12.2, 12.2], "r²SCAN+rVV10": [12.1, 12.1, 12.1], "optB88-vdW": [12.3, 12.3, 12.3], "RPBE": [9.1, 9.6, 10.0], "range": [3.2, 2.7, 2.3], "range_without_RPBE": [0.2, 0.2, 0.2]}}, "backward": {"rev-vdW-DF2_zero_point_change_to_the_top_eV": -0.03, "rev-vdW-DF2_prefactor_over_the_top_at_300_°C_per_s": "8.7e+13", "log10_rate_constant_per_s": {"rev-vdW-DF2": [4.0, 5.8, 7.0], "r²SCAN+rVV10": [2.1, 4.2, 5.7], "optB88-vdW": [5.3, 6.9, 8.0], "RPBE": [5.6, 7.1, 8.1], "range": [3.5, 2.9, 2.4], "range_without_RPBE": [3.2, 2.7, 2.3]}}}, "in_rev-vdW-DF2": {"apart": {"Al(CH3)3Cl*": "C to 1 Al; Cl to 1 Al", "TiCl3*": "Ti to 4 Al and 1 Ti; Cl to 1 Al (×3)", "Al(CH3)2Cl*": "Al to 4 Al and 1 Ti; C to 1 Al; Cl to 1 Al", "Ti(CH3)Cl3*": "Ti to 4 Al and 1 Ti; C to 1 Al; Cl to 1 Al (×3)"}, "along_the_path": {"before": {"eV_against_the_top_on_the_structures_mesh": -0.01, "parting_Al1–C2_Å": 2.07, "forming_C2–Ti15_Å": 2.97, "bonded": "Cl to 1 Al (×4); Ti to 4 Al and 1 Ti"}, "top": {"eV_against_the_top_on_the_structures_mesh": 0.0, "parting_Al1–C2_Å": 2.14, "forming_C2–Ti15_Å": 2.73, "bonded": "Cl to 1 Al (×4); Ti to 4 Al and 1 Ti"}, "after": {"eV_against_the_top_on_the_structures_mesh": -0.19, "parting_Al1–C2_Å": 2.6, "forming_C2–Ti15_Å": 2.46, "bonded": "C to 1 Al; Cl to 1 Al (×4); Ti to 4 Al and 1 Ti"}}, "at_the_top": {"bonds_to_the_slab_Å": {"Cl14–Al(s)": [2.39], "Ti15–Ti(s)": [2.74], "Ti15–Al(s)": [2.91, 2.91, 2.98, 2.98], "Cl16–Al(s)": [2.34], "Cl17–Al(s)": [2.37], "Cl18–Al(s)": [2.45]}, "own_bonds_Å": {"Al1–C2": 2.14, "Al1–C6": 1.96, "Al1–C10": 1.96, "Al1–Cl14": 2.4, "Ti15–Cl16": 2.44, "Ti15–Cl17": 2.44, "Ti15–Cl18": 2.38}, "bader_charge_e": -1.88, "bader_charges_e": {"Al1": 2.27, "C2": -0.78, "C6": -0.71, "C10": -0.71, "Cl14": -0.88, "Ti15": 1.18, "Cl16": -0.76, "Cl17": -0.76, "Cl18": -0.74}, "work_function_eV": {"clean": 4.29, "with_it": 4.71}, "d_band_centre_of_the_bonded_atoms_when_clean_eV": 1.13, "largest_move_of_a_slab_atom_Å": 0.26, "wavenumbers_cm-1": "161i 30 44 49 60 74 84 95 108 115 121 122 137 139 144 154 165 173 178 186 202 232 238 263 268 277 303 323 512 566 585 609 668 677 703 782 844 1176 1186 1305 1317 1397 1400 1403 1409 2897 2911 2928 2978 2990 2997 3006 3066 3121", "structure_Å": "Al1 0.00 0.00 3.77; C2 -1.66 -0.69 2.61; H3 -2.03 0.27 2.26; H4 -2.26 -1.24 3.35; H5 -0.93 -1.28 2.04; C6 0.18 1.95 3.57; H7 -0.66 2.48 4.06; H8 1.11 2.31 4.03; H9 0.19 2.26 2.51; C10 0.07 -0.99 5.46; H11 -0.77 -0.71 6.11; H12 1.00 -0.78 6.02; H13 0.02 -2.08 5.30; Cl14 1.89 -0.91 2.61; Ti15 -3.70 -2.20 1.58; Cl16 -5.40 -3.73 2.42; Cl17 -2.09 -3.82 2.41; Cl18 -5.08 -0.45 2.41; Al(s) 2.20 -0.80 0.24; Ti(s) -3.76 -2.21 -1.16; Al(s) -1.66 -3.65 0.09; Al(s) -5.89 -3.60 0.13; Al(s) -1.68 -0.80 0.02; Al(s) -5.88 -0.79 0.12"}}, "doubts": ["Some of these results are doubtful; see the notes after them."], "notes_on_the_results": {"doubts": ["TiCl3* has a moment, but r²SCAN+rVV10 would make the whole slab a magnet. So that method ran without spin, and its energy includes rev-vdW-DF2's change with spin, of -0.01 eV.", "TiCl3* has a moment in RPBE that differs from rev-vdW-DF2's by over 2 μB, so that energy may include the slab's own magnetism."]}, "run_times": ["a search for a fragment's poses with the learned potential PET-MAD (98 atoms): 572 s on 16 vCPUs (AMD EPYC).", "a search for a step's saddles with the learned potential PET-MAD (102 atoms): 5,140 s on 16 vCPUs (Intel Xeon).", "rev-vdW-DF2 search for a saddle and its ends in our DFT code, with the learned potential PET-MAD choosing the steps (102 atoms): 2,866 s on 16 vCPUs (AMD EPYC).", "rev-vdW-DF2 relaxation of a slab in our DFT code (84 atoms): 24 s on 16 vCPUs (AMD EPYC).", "rev-vdW-DF2 single point on a slab in our DFT code, with a search for lower electronic states, 3 runs (84 to 102 atoms): 22 to 467 s each on 16 vCPUs (AMD EPYC, Intel Xeon).", "r²SCAN+rVV10 single point on a slab in our DFT code, with a search for lower electronic states, 2 runs (84 to 102 atoms): 122 to 154 s each on 16 vCPUs (AMD EPYC).", "optB88-vdW single point on a slab in our DFT code, with a search for lower electronic states, 2 runs (84 to 102 atoms): 37 to 52 s each on 16 vCPUs (AMD EPYC).", "RPBE single point on a slab in our DFT code, with a search for lower electronic states, 2 runs (84 to 102 atoms): 27 to 50 s each on 16 vCPUs (AMD EPYC).", "searches for saddles and their ends with a learned potential, and not DFT (102 atoms): 12 s on one shared H100.", "rev-vdW-DF2 force constants of an adsorbate by finite differences in our DFT code, 3 runs (102 atoms): 510 to 620 s each on 16 vCPUs (AMD EPYC)."]}